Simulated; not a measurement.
{"formula": "V4C2AsS", "space_group": "P-6m2", "property": "optical response and colour of a metal", "method": {"name": "r²SCAN", "program": "dft", "known_error": "In our tests on 21 metals, its reflectance near 633 nm missed the measured one by 4 percentage points in the median, but by 19 to 28 in copper, TiN and AuAl₂, and in an earlier test by 38 in VN."}, "notes": ["The spectrum is that of independent particles, without local fields or spin–orbit coupling. The free electrons' damping isn't calculated, but taken as 0.1 eV. The transitions between bands are smeared by 0.1 eV, and their lifetimes, which would smooth peaks and dips, are left out.", "A reflectance is a flat surface's at normal incidence, and the colour is that of its mirror reflection in daylight. They and ε are means over polarisations. The film is free-standing and has that mean ε, and the sunlight is AM1.5G. The sphere is far smaller than the wavelength, and a value for a range is a mean over photon energy. The dip is the lowest clear local minimum from 390 to 750 nm, and its place is only rough.", "The lowest plasmon is taken as the first energy at which ε₁ rises through zero with an ε₂ under 2, or under 5 if that zero is sharp. The strongest peak of energy loss can lie far higher. Over 8 eV ε₁ often grazes zero, so the plasmon can be many eV wide, and another zero could have counted. Its energy hasn't been tested against measurement."], "structure": {"cell": {"a": 3.112, "c": 10.948}, "sites": [["V", "2g", 0, 0, 0.3502], ["V", "2h", "1/3", "2/3", 0.1649], ["C", "2i", "2/3", "1/3", 0.2562], ["As", "1a", 0, 0, 0], ["S", "1d", "1/3", "2/3", 0.5]], "relaxed_in": "r²SCAN", "starting_structure": "a calculated one from the Open Quantum Materials Database"}, "values": {"unscreened_plasma_energy_of_free_electrons_eV": 3.89, "least_unscreened_plasma_energy_over_polarisations_eV": 3.59, "polarisation_of_plasmon_and_onset": "across c", "lowest_plasmon_eV": 23.65, "interband_onset_eV": null, "reflectance_percent": {"450 nm": 41, "550 nm": 52, "633 nm": 52, "650 nm": 52}, "permittivity_at_633_nm": {"ε1": -2.1, "ε2": 17}, "dip_in_reflectance": {"wavelength_nm": 410, "reflectance_percent": 38}, "interband_ε2": {"0.5 eV": 104, "0.75 eV": 73, "1 eV": 45, "1.25 eV": 33, "1.5 eV": 25, "2 eV": 16, "3 eV": 9.3, "5 eV": 15}, "plasmonic_quality_−ε1/ε2_at_633_nm": 0.12, "colour_CIELAB": {"L*": 77, "a*": -6, "b*": 10, "C*": 11}, "sunlight_absorbed_by_an_opaque_piece_percent": 41, "daylight_through_a_10_nm_film_percent": 28, "width_of_hyperbolic_range_eV": 0.0, "absorption_of_a_small_sphere_in_water_um2_per_um3": {"400 to 700 nm": 17, "700 to 1350 nm": 5.2}, "mean_interband_ε2_from_800_to_2500_nm": 53}, "ground_state": {"method": "r²SCAN", "program": "dft", "energy_above_hull_meV_per_atom": 64, "magnetic_order": "none"}, "notes_on_the_results": {"notes": ["The free electrons' plasma energy is 3.89 eV (4.0 across c and 3.6 along c). The plasmon is given for light polarised across c, where the crystal conducts best. That polarisation's ε₁ first rises through zero at 1.93 eV, but with an ε₂ of 13 that is too damped to count as a plasmon. The lowest zero that is sharp, or has little loss, is the plasmon at 23.65 eV.", "Up to 8 eV, the mean ε₂ of the transitions between bands has a local peak of 15 at 4.9 eV. For light polarised across c, the ε₂ of the transitions between bands is already over 1 at 0.3 eV, the lowest energy that is looked at, so no onset is given. A clear window, in which it stays under 1 just above the plasmon, is looked for only where the plasmon lies under 5 eV.", "At 633 nm, by axis, ε is 0.45 + 13i across c and −7.2 + 24i along c. Depending on the polarisation, it reflects 46% across c and 63% along c, a contrast of 17 points.", "The absorption of a small sphere of it in water has no strong, clear peak between 0.5 and 5 eV, but rises to 35 μm² per μm³ by 5 eV. The sphere's plasmon needs ε₁ near −3.5 and a small ε₂.", "From 1.93 eV to 3.12 eV, ε₁ is negative for one polarisation and positive for another, and that is the widest of several such stretches. But to count as hyperbolic it has to be larger in size than ε₂ in both, and no such range is 0.05 eV wide. Within that stretch it comes nearest at 2.75 eV, where ε is 4.3 + 9.1i across c and −4.3 + 9.0i along c."]}, "run_times": {"this_property": ["r²SCAN single point with independent-particle optics (8 atoms, 784 k-points, 94 bands, k·p interpolation between the k-points): 87 s on 4 vCPUs (AMD EPYC)."]}}